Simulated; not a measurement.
{"formula": "ErAu2", "space_group": "I4/mmm", "property": "relaxed structure and ground state", "method": {"name": "r²SCAN+D3", "program": "our DFT code", "in_general": "The crystal is relaxed with density functional theory in our DFT code, a plane-wave PAW code, using r²SCAN+D3, with spin. That is r²SCAN, a meta-GGA functional, with the D3(BJ) correction for dispersion forces. DFT starts from a learned potential's guess (PET-MAD or PET-OMat) where that lies near the starting structure, and from the starting structure too where the guess goes far. A few collinear magnetic orders are tried wherever a moment survives, and the relaxation keeps the starting symmetry unless such an order lowers it. All this is at 0 K, for perfectly ordered crystals, without zero-point energy, spin–orbit coupling or a Hubbard U. D3 adds an attraction between pairs of atoms, whose strength goes by their elements and their numbers of neighbours. It is used with Becke–Johnson damping and without its three-body term. D4 has one, but its pair terms differ too, since they depend on charges and have other fitted numbers. In the binding between layers, chains or molecules, that difference outweighed the triples in about half of 38 crystals that we compared. For some elements the pairs' strength can change abruptly with the number of neighbours, which put steps of up to 75 meV per atom in the energies of their measured crystals as we scaled the cells. Such steps turned up with Cr, Mn, Fe, Co, Ni, Ge, Mo, Tc, Ru, Pd, In, Sn, W, Re, Tl and Pb, though seldom with some of them.", "caveats": ["Holding 4f in the core leaves false steps in formation energy. Beyond La's own error against measurement, our sesquioxides in plain r²SCAN are bound too weakly by 0.4 eV for each Pr, 0.25 for Nd and 0.1 for Sm, and too strongly by up to 0.1 for Tb to Er and 0.2 for Tm.", "The steps are smaller in alloys. The energy above competing phases mostly cancels these steps. A frozen 4f shell overstates the lanthanides' contraction. In our r²SCAN tests against measured cells, insulators' volumes were typically 2% too large with Pr or Nd and 1 to 2% too small with Dy to Tm, against 0.5% too large with Y, La or Lu.", "Our PAW files hold the 4f electrons of Er in the core, as those of a trivalent ion, so its 4f moments and levels are left out unless a method treats that shell by name."]}, "notes": ["Er is calculated as trivalent, with its 4f electrons held in the core, so their moment and levels are left out. Its PAW file is pslibrary's, regenerated by Quantum ESPRESSO 7.5's atomic code with an added f projector that was set by agreement with VASP.", "Holding 4f in the core leaves false steps in formation energy. Beyond La's own error against measurement, our sesquioxides in plain r²SCAN are bound too weakly by 0.4 eV for each Pr, 0.25 for Nd and 0.1 for Sm, and too strongly by up to 0.1 for Tb to Er and 0.2 for Tm. Gd's and Lu's, with 4f in the valence, are 0.15 and 0.2 too weak on that scale. The steps are smaller in alloys. The energy above competing phases mostly cancels these steps. A frozen 4f shell overstates the lanthanides' contraction. In our r²SCAN tests against measured cells, insulators' volumes were typically 2% too large with Pr or Nd and 1 to 2% too small with Dy to Tm, against 0.5% too large with Y, La or Lu."], "structure": {"cell": {"a": 3.659, "c": 8.898}, "sites": [["Er", "2a", 0, 0, 0], ["Au", "4e", 0, 0, 0.3351]], "relaxed_in": "r²SCAN+D3", "starting_structure": "a measured one from the Crystallography Open Database", "before_relaxation": {"space_group": "I4/mmm", "cell": {"a": 3.662, "c": 8.92}, "sites": [["Er", "2a", 0, 0, 0], ["Au", "4e", 0, 0, 0.333]]}}, "values": {"volume_Å3_per_atom": 19.86, "density_g_per_cm3": 15.64, "formation_energy_eV_per_atom": -0.962, "band_gap_eV": 0.0, "magnetic_order_without_4f_moments": "none"}, "measured": ["Measured at an unlisted temperature: a = 3.662 Å and c = 8.920 Å (Atoji, The Journal of Chemical Physics, 1972; COD 1510393). The relaxed volume is 0.4% smaller. In the measured cell, the relaxed fractional coordinates put every atom within 0.02 Å of its measured place."], "notes_on_the_results": {"notes": ["Relaxed ErAu₂: space group I4/mmm, 3 atoms in the primitive cell, 19.86 Å³ per atom, 15.64 g/cm³", "Neighbours: Er has 10 Au (8 at 2.97 and 2 at 2.98 Å) and 4 Er at 3.66 Å. Au has 5 Au (1 at 2.93 and 4 at 3.00 Å) and 5 Er (4 at 2.97 and 1 at 2.98 Å).", "Formation energy: −0.962 eV per atom, from hcp Er (space group P6_3/mmc, with weak ferromagnetic 5d moments in r²SCAN+D3) and fcc Au (space group Fm-3m).", "Magnetism: no moments. No lower state came from starting with parallel spins. Er's 4f moment is left out, since its 4f electrons are held in the core.", "Band gap (r²SCAN+D3): none, so it is a metal. The density of states at the Fermi level, averaged over about 0.1 eV, is 0.32 per eV per atom."]}, "run_times": {"this_calculation": ["Our DFT code, r²SCAN+D3 single point, 4 runs (3 atoms): from 4 s (512 k-points, light settings) to 6 s (512 k-points, spin-polarised, light settings) on 4 vCPUs (Intel Xeon), summing to 20 s.", "Our DFT code, r²SCAN+D3 relaxation (3 atoms, 600 k-points, 5 steps): 8 s on 4 vCPUs (Intel Xeon).", "Our DFT code, r²SCAN+D3 relaxation (3 atoms, 3,888 k-points, 4 steps): 7 s on 16 vCPUs (AMD EPYC).", "Our DFT code, r²SCAN+D3 single point with band energies (3 atoms, 864 k-points, bands at 336 k-points): 13 s on 4 vCPUs (Intel Xeon).", "s-dftd3, D3 dispersion energies at several volumes (3 atoms): 2 s on 4 vCPUs (Intel Xeon).", "Together these used 4.7 vCPU-minutes."]}}